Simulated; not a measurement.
{"formula": "Na3ReO5", "space_group": "P3_121", "property": "orbital make-up of the electronic states", "method": {"name": "r²SCAN, with Löwdin's projections of the states", "program": "our DFT code", "known_error": "In our tests on 61 crystals, our DFT code and VASP agreed within 0.05 eV on a centre and 1 point on a share nine times in ten, but another choice of orbitals often changes a share by 10 to 60% of itself, and typically moves a centre by 0.1 eV, or by 0.3 for an early metal's d and 0.7 for a metal's p."}, "notes": ["Our DFT code projects the states on free atoms' orbitals, made orthogonal by Löwdin's method, and our own script averages over energy, so counts and shares are approximate.", "A shell's centre is the mean energy of the middle 80% of its filled states, over all its element's atoms, and its marks are the means around their 10% and 90% points. Its count includes its share of the bonds, so a formally empty shell has one too.", "What a shell has below the lowest energy that is counted, as in the 2s bands of N, O and F, is left out, so its count can be short.", "Energies are from the valence-band top, and states are counted down to −12 eV. A shell may have gaps between its marks, so its centre is a mean and needn't be a level. Weight in a distant band can pull a mark far out, and the centre too.", "The shares of the highest filled and the lowest empty state are means over any states that are degenerate with them. Those within 0.3 eV can differ, since a flatter band nearby can outweigh that state.", "The rest of the states lies in shells that aren't named, such as most elements' outer s, or in no orbital, as between the atoms. Most metals' empty p shells aren't projected on, so their neighbours' counts and shares take in part of that weight.", "These states are calculated without spin–orbit coupling, which would split Re 5d.", "The remaining notes are on the crystal's structure and ground state.", "A measured crystal that otherwise matches it is reported with a distortion to a lower symmetry, which the calculated one lacks.", "The gap in r²SCAN is typically 20 to 30% too narrow, by our tests."], "structure": {"cell": {"a": 5.492, "c": 13.563}, "sites": [["Na", "3a", 0.2772, 0, "1/3"], ["Na", "6c", 0.0755, 0.3771, 0.9175], ["Re", "3b", 0.3773, 0, "5/6"], ["O", "3b", 0.7003, 0, "5/6"], ["O", "6c", 0.1605, 0.8372, 0.9405], ["O", "6c", 0.1675, 0.6609, 0.7705]], "relaxed_in": "r²SCAN", "starting_structure": "a measured one from the Crystallography Open Database"}, "values": {"filled_shells": {"Re 5d": {"electrons_per_atom": 3.8, "centre_eV": -4.94, "lower_mark_eV": -5.3, "upper_mark_eV": -4.6}, "O 2p": {"electrons_per_atom": 4.9, "centre_eV": -2.31, "lower_mark_eV": -5.0, "upper_mark_eV": -0.5}}, "shares_within_0.3_eV_of_the_valence_band_top_percent": {"O 2p": 99, "the rest": 1}, "shares_within_0.3_eV_of_the_conduction_band_bottom_percent": {"Re 5d": 53, "O 2p": 39, "the rest": 8}, "shares_of_the_highest_filled_state_percent": {"O 2p": 99, "Re 5d": 1, "the rest": 1}, "shares_of_the_lowest_empty_state_percent": {"Re 5d": 54, "O 2p": 36, "the rest": 10}}, "ground_state": {"method": "r²SCAN", "program": "our DFT code", "energy_above_hull_meV_per_atom": 0, "magnetic_order": "none"}, "notes_on_the_results": {"notes": ["The remaining notes are on the crystal's structure and ground state.", "The crystal's relaxation began in space group P3_1 with 27 atoms in the primitive cell, and ended within 0.03 Å of the higher symmetry of space group P3_121."]}, "run_times": {"this_property": ["Our DFT code, r²SCAN single point with density of states (27 atoms, 108 k-points, 576-point k-mesh for the density of states): 66 s on 16 vCPUs (AMD EPYC)."]}}